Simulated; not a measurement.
{"formula": "TbMnO3", "space_group": "Pnma", "property": "the electronic and static permittivities, Born charges and optical vibrations at Γ", "method": {"name": "the dielectric response, starting from the crystal as relaxed in PBE+D3", "program": "our DFT code", "run_in": "PBE+D3", "as_run": ["Our DFT code calculated the response to a field and the vibrations at Γ by perturbation theory in PBE+D3, for the relaxed crystal, in its magnetic order and averaged over that order's domains."], "by_quantity": ["birefringence: PBE+D3, of the electrons alone, at long wavelengths; in size", "refractive index: PBE+D3, of the electrons alone, at long wavelengths"], "in_general": "Perturbation theory gives the electronic permittivity and, except in most magnets, the Born charges. Where it can't take the ground state's functional, another stands in. Harmonic vibrations give the ions' part. Against measurements, r²SCAN's electronic permittivity was typically 5% off (HSE06's 2%), at worst 31% high or 66% low, and the top frequency 3%. Across 120 crystals, r²SCAN's static permittivity was typically 4% off below 20, and 21% above. Our DFT code gives the electrons' response and force constants. A repeat uses VASP. Our own scripts take slopes where runs give only forces or Berry phases, impose symmetry and sum rules, find the modes, and apply Gonze and Lee's formulas.", "caveats": ["In our tests r²SCAN's ε∞ was 7% above measurement in GaAs, but 29% in Cu₂O, whose band edge has d states.", "Our PAW files hold the 4f electrons of Tb in the core, as those of a trivalent ion, so its 4f moments and levels are left out unless a method treats that shell by name."]}, "notes": ["Our DFT code calculated the response to a field and the vibrations at Γ by perturbation theory in PBE+D3, for the relaxed crystal, in its magnetic order and averaged over that order's domains."], "caution": "Some of these results are doubtful; see the notes after them.", "values": {"electronic_permittivity": 8.75, "static_permittivity": 22.4, "refractive_index": 2.957, "birefringence": 0.408, "lowest_optical_vibration_at_Γ_in_cm⁻¹": 78, "highest_vibration_at_Γ_without_the_longitudinal_shift_in_cm⁻¹": 627, "highest_vibration_at_Γ_with_the_longitudinal_shift_in_cm⁻¹": 666}, "structure": {"cell": {"a": 5.876, "b": 7.351, "c": 5.256}, "sites": [["Tb", "4c", 0.0866, 0.25, 0.48], ["Mn", "4a", 0, 0, 0], ["O", "4c", 0.4672, 0.25, 0.6092], ["O", "8d", 0.1731, 0.5524, 0.7014]], "relaxed_in": "PBE+D3", "starting_structure": "a measured one from the Crystallography Open Database"}, "notes_on_the_results": {"notes": ["Electronic permittivity ε∞, with the ions held: 9.77 along a, 7.38 along b and 9.09 along c, with a mean of 8.75. Well below the gap and above the vibrations, the mean gives a refractive index of 2.957, and the birefringence is 0.408. In PBE+D3, whose gaps are usually too narrow, the least direct gap is only 0.70 eV, so the index and the figures that follow from it may be too large. In our tests r²SCAN's ε∞ was 7% above measurement in GaAs, but 29% in Cu₂O, whose band edge has d states.", "Born charges in e, as means over directions: Tb +3.89 (principal values +3.60, +3.78 and +4.30), Mn +3.55 (principal values +2.76, +3.82 and +4.08), O1 −2.43 (principal values −3.50, −2.11 and −1.68), O2 −2.51 (principal values −3.33, −2.19 and −2.00).", "Static permittivity, with the ions free and the cell held: 21.6 along a, 19.8 along b and 25.9 along c, with a mean of 22.4. Of the 13.7 that the ions add to the mean, 2.09 comes from the vibration at 207 cm⁻¹ (kinetic energy 63% Mn, 20% O and 17% Tb), 2.07 from that at 245 cm⁻¹ (46% Mn, 42% O and 12% Tb) and 1.43 from that at 177 cm⁻¹ (39% Mn, 37% Tb and 25% O). The lowest vibration that adds 0.1 or more is at 109 cm⁻¹ (70% Tb and 25% Mn), and adds 0.12. The polar vibrations' mean frequency, weighted by what each adds and taken over inverse squares, is 236 cm⁻¹.", "Optical vibrations at Γ, without the longitudinal shift, run from 78 to 627 cm⁻¹, and number 57. The lowest one's kinetic energy is 81% Tb and 16% Mn, and the highest one's 99% O. With the field that a long polar wave brings, the highest frequency in any direction is 666 cm⁻¹, and that vibration's kinetic energy is 80% O and 19% Mn."], "on_the_method": {"caveats": ["In PBE+D3, whose gaps are usually too narrow, the least direct gap is only 0.70 eV, so the index and the figures that follow from it may be too large."]}}, "run_times": {"this_calculation": ["Our DFT code, PBE+D3 DFPT Γ-point phonons, permittivity and Born charges with their ground state (40 atoms, 96 k-points, 384-point k-mesh for the field's response in a reduced basis, spin-polarised): 50 min on 32 vCPUs (AMD EPYC)."]}}